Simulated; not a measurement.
{"formula": "La3Si2O7Cl3", "space_group": "P2_1", "property": "effective masses", "method": {"name": "r²SCAN without spin–orbit coupling or phonons, as the bare bands' conductivity masses, averaged over each edge's carriers at 300 K", "program": "The DFT code and BoltzTraP2 26.3.1"}, "notes": ["A carrier's mass is the harmonic mean over directions.", "The distance to the next band is the least at one k-point, among the states within 0.1 eV of the edge.", "A density-of-states mass gives the effective density of states at 300 K, and can lie under the conductivity mass where a band isn't parabolic.", "Values are capped at 50 mₑ. A heavier mass is only rough, and the interpolation's noise can make it far too light.", "Coordinates of k are in the reciprocal axes of the conventional cell.", "The remaining notes are on the crystal's structure and ground state.", "The gap in r²SCAN is typically 20 to 30% too narrow, by our tests."], "caution": "Some of these results are doubtful; see the notes after them.", "structure": {"cell": {"a": 5.382, "b": 12.168, "c": 7.929, "beta": 108.82}, "sites": [["La", "2a", 0.0229, 0, 0.4213], ["La", "2a", 0.2878, 0.9745, 0.9707], ["La", "2a", 0.4359, 0.2535, 0.2999], ["Si", "2a", 0.217, 0.6611, 0.9347], ["Si", "2a", 0.3903, 0.5494, 0.3156], ["O", "2a", 0.0884, 0.1226, 0.129], ["O", "2a", 0.1008, 0.5075, 0.3072], ["O", "2a", 0.2698, 0.7876, 0.9021], ["O", "2a", 0.359, 0.5935, 0.811], ["O", "2a", 0.377, 0.6219, 0.1381], ["O", "2a", 0.4125, 0.9487, 0.6966], ["O", "2a", 0.4474, 0.1112, 0.5031], ["Cl", "2a", 0.0122, 0.75, 0.4937], ["Cl", "2a", 0.1593, 0.3743, 0.9405], ["Cl", "2a", 0.4583, 0.8803, 0.3362]], "relaxed_in": "r²SCAN", "starting_structure": "a measured one from the Crystallography Open Database"}, "values": {"electron_mass_mₑ": 34, "electron_masses_by_direction_mₑ": {"along b": 13, "along a": "over 50", "normal to the ab plane": "over 50"}, "electron_density_of_states_mass_mₑ": 20, "effective_density_of_conduction_states_at_300_K_per_cm3": 2.2e+21, "conduction_bottom_at": "Γ", "distance_to_the_next_conduction_band_eV": 0.0, "hole_mass_mₑ": 7.4, "hole_masses_by_direction_mₑ": {"along b": 6.3, "at 15° from [10−1]": 7.1, "at 8° from [101]": 9.5}, "hole_density_of_states_mass_mₑ": 8.0, "effective_density_of_valence_states_at_300_K_per_cm3": 5.7e+20, "valence_top_at": "near k = (0.1, 0, 0.1)", "distance_to_the_next_valence_band_eV": 0.0}, "ground_state": {"method": "r²SCAN", "program": "dft", "energy_above_hull_meV_per_atom": 0, "magnetic_order": "none"}, "notes_on_the_results": {"notes": ["The conduction band comes within 0.02 eV of its bottom at a point near k = (0.1, 0, 0.1) too.", "Electrons, whose edge lies at Γ: 13.3 mₑ along b, 82 along a and 930 normal to the ab plane, with a harmonic mean of 34.0. Their band comes within 0.02 eV of that edge at a point near k = (0.1, 0, 0.1), where the gap counts as direct. Their density-of-states mass, with all bands and valleys, is 19.7 mₑ. At the edge's own wavevector, the next band lies 0.08 eV higher. Among the states within 0.1 eV of the edge, that vertical distance falls to zero.", "HSE06 puts the conduction bottom at zone-boundary point k = (0.5, 0, −0.5), so the electrons' masses may differ from these.", "HSE06 puts the valence top at Γ, so the holes' masses may differ from these.", "With spin–orbit coupling the conduction bottom is at a point near k = (0.08, 0, −0.17), so the electrons' masses may differ from these.", "A check of the slopes at some points suggests that the interpolation makes the electrons about 10% too heavy."], "on_the_method": {"known_error": "We have no test on bands as narrow as its electrons' and holes', whose masses depend strongly on the functional, and whose real carriers often hop as small polarons."}}, "run_times": {"this_property": ["r²SCAN single point with band energies, 5 runs (30 atoms, 24 k-points): from 27 s (bands at 42 k-points) to 3.1 min (bands at 320 k-points) on 16 vCPUs (AMD EPYC), summing to 8.1 min.", "r²SCAN single point with band energies (30 atoms, 24 k-points, bands at 1 k-point): 37 s on 4 vCPUs (AMD EPYC).", "BoltzTraP2, band interpolation and Boltzmann transport (30 atoms, 28 bands, 334 irreducible k-points): 7 s on 4 vCPUs (AMD EPYC).", "Together these used 2.2 vCPU-hours."]}}